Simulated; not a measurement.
{"formula": "NaCuTiS3", "space_group": "Pnma", "property": "infrared spectrum", "method": {"name": "r²SCAN, from the harmonic vibrations at Γ and the Born charges", "program": "dft", "known_error": "In our tests of r²SCAN on 200 measured infrared and Raman lines of 41 crystals, half of the frequencies were within 1.6% and nine in ten within 7%, soft ones worst, but no intensity was compared with a measurement."}, "notes": ["By symmetry, the optical modes are 12Ag + 6B1g + 12B2g + 6B3g, seen in Raman spectra alone; 11B1u + 5B2u + 11B3u, seen in infrared spectra alone; and 6Au, seen in neither.", "Only a few kinds of bond are examined in naming a mode's motion, so it may also stretch others.", "The lines are at their harmonic, transverse frequencies. Stability away from Γ wasn't calculated. Intensities are areas, averaged over directions and for a mole of the formula as it's written. A relative one has the largest as 100, and is null where symmetry forbids the line. Brackets give the direction of the field that is absorbed. Only the main shares of the kinetic energy are given.", "The remaining notes are on the crystal's structure and ground state.", "r²SCAN puts Cu's and Ag's filled d levels too high, so such a compound's gap is typically 0.6 to 1.1 eV too narrow, and can close."], "caution": "Some of these results are doubtful; see the notes after them.", "values": {"infrared_active_lines": 27, "strongest_line_cm-1": null}, "structure": {"cell": {"a": 12.886, "b": 3.572, "c": 9.587}, "sites": [["Na", "4c", 0.234, 0.25, 0.0421], ["Cu", "4c", 0.4885, 0.25, 0.5947], ["Ti", "4c", 0.0116, 0.25, 0.3258], ["S", "4c", 0.0948, 0.25, 0.5653], ["S", "4c", 0.3665, 0.25, 0.761], ["S", "4c", 0.401, 0.25, 0.3728]], "relaxed_in": "r²SCAN", "starting_structure": "a calculated one from the Materials Project"}, "ground_state": {"method": "r²SCAN", "program": "dft", "energy_above_hull_meV_per_atom": 0, "magnetic_order": "none"}, "notes_on_the_results": {"notes": ["In r²SCAN the least direct gap is only 0.29 eV, under our limit of 0.3 eV, below which the response to a field may not be converged. So the spectrum's numbers are only as calculated, and none but the number of lines counts as a value.", "The second strongest line, at 109 cm⁻¹, is 87% as strong as the strongest, so a small error could make them change places.", "The Born charges, as means over directions and each element's atoms, are 1.42 for Na, 0.17 for Cu, 5.06 for Ti and −2.22 for S. A line's dipole needn't follow from the mean Born charges, since their principal values run from 1.13 to 1.84 for Na, from 1.63 to 7.75 for Ti and from −4.08 to −0.74 for S."]}, "run_times": {"this_property": ["r²SCAN DFPT Γ-point phonons, permittivity and Born charges with their ground state (24 atoms, 96 k-points, further k-points of its own for the field's response): 4.6 min on 16 vCPUs (AMD EPYC)."]}}